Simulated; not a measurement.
{"formula": "Mg6Rh5Bi", "space_group": "Immm", "property": "electric field gradients and quadrupole couplings", "method": {"name": "r²SCAN", "program": "dft", "known_error": "In our tests on 74 crystals, 83 quadrupole couplings of various elements lay typically 10% from the measured ones, and within 25% four times in five, though small ones can be far off."}, "notes": ["The gradients are for atoms at rest. Vzz is the tensor's principal value of largest size. A coupling is the size of eQVzz/h, for the isotope's tabulated quadrupole moment Q (Stone, IAEA, INDC(NDS)-0833, 2021, and for Bi arXiv:2503.19488). A site's number counts its element's sites in the structure's order. The gradients are calculated with harder PAW data than usual, which can change the gradients at elements other than Bi by about a tenth.", "Spin–orbit coupling is left out, which can move the gradients at and beside Bi. In our tests it moved some heavy elements' by next to nothing, and Bi's in Bi₂Se₃ by over half."], "structure": {"cell": {"a": 4.409, "b": 6.711, "c": 12.987}, "sites": [["Mg", "4g", 0, 0.2095, 0], ["Mg", "8l", 0, 0.2744, 0.3232], ["Rh", "2b", 0, 0.5, 0.5], ["Rh", "4i", 0, 0, 0.173], ["Rh", "4j", 0.5, 0, 0.347], ["Bi", "2c", 0.5, 0.5, 0]], "relaxed_in": "r²SCAN", "starting_structure": "a calculated one from the Alexandria database"}, "values": {"sites": {"Mg1": {"Vzz_1e21_V_per_m2": -0.72, "asymmetry": 0.69, "isotope": "25Mg", "quadrupole_coupling_size_MHz": 3.48, "highest_NQR_line_MHz": 0.97}, "Mg2": {"Vzz_1e21_V_per_m2": 0.78, "asymmetry": 0.19, "isotope": "25Mg", "quadrupole_coupling_size_MHz": 3.78, "highest_NQR_line_MHz": 1.13}, "Rh1": {"Vzz_1e21_V_per_m2": 8.42, "asymmetry": 0.3}, "Rh2": {"Vzz_1e21_V_per_m2": 2.08, "asymmetry": 0.48}, "Rh3": {"Vzz_1e21_V_per_m2": -2.47, "asymmetry": 0.59}, "Bi": {"Vzz_1e21_V_per_m2": 25.1, "asymmetry": 0.03, "Vzz_axis": "along b", "isotope": "209Bi", "quadrupole_coupling_size_MHz": 256, "highest_NQR_line_MHz": 42.7}}}, "ground_state": {"method": "r²SCAN", "program": "dft", "energy_above_hull_meV_per_atom": 42, "magnetic_order": "none"}, "notes_on_the_results": {"notes": ["By Löwdin's projections, Bi's p orbital along the axis of Vzz holds 1.32 electrons, and the two across it 1.37 each on average. These counts move charge from anions to cations, so they compare only between sites with like neighbours, and to about 0.03 electron. In our tests an imbalance of under 0.2 electron followed the gradient poorly.", "At Mg1, Mg2, Rh1, Rh2 and Rh3, a coarser mesh of k-points may change the gradient by up to a quarter, or by 0.04 × 10²¹ V/m² where it is small."]}, "run_times": {"this_property": ["r²SCAN single point with electric field gradients, 2 runs (12 atoms, 800 eV cutoff): 13 s (480 k-points) and 35 s (1,024 k-points) on 16 vCPUs (AMD EPYC).", "r²SCAN single point (12 atoms, 480 k-points): 13 s on 16 vCPUs (AMD EPYC).", "Together these used 16 vCPU-minutes."]}}